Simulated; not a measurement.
{"formula": "HfTe5", "space_group": "Cmcm", "property": "core-level shift in X-ray photoemission", "of": {"line": "Hf 4f", "reference": "hafnium, in space group 194"}, "method": {"name": "r²SCAN without spin–orbit coupling, with a core electron lifted to the Fermi level on one atom in a supercell of 60 atoms, and the valence electrons relaxed (ΔSCF). Our own script subtracts the reference crystal's result", "program": "VASP 6.6.1", "known_error": "In our tests on 43 lines of metals it missed the measured shifts by 0.3 eV on average, and Pd's and Pt's in intermetallics were about 0.6 too high."}, "notes": ["A positive shift is a higher binding energy than the reference's. The initial-state part is from the level's depth in the ground state, and the screening part is positive where the hole is screened less well than in the reference. Satellites, vibrations and surfaces are left out.", "The level's depth is from the crystal's own cell, and the screening part from two runs of the supercell with the same settings, with the hole and without. There the hole's atom is a species of its own, and the others may have softer PAW files.", "The reference was calculated at its measured structure."], "caution": "The crystal's structure or ground state is in some doubt; see the notes after the results.", "structure": {"cell": {"a": 3.997, "b": 14.734, "c": 13.708}, "sites": [["Hf", "4c", 0, 0.1839, 0.25], ["Te", "4c", 0, 0.8334, 0.25], ["Te", "8f", 0, 0.289, 0.0657], ["Te", "8f", 0, 0.4294, 0.6495]], "relaxed_in": "r²SCAN+rVV10", "starting_structure": "a measured one from the Crystallography Open Database"}, "values": {"binding_energy_from_the_fermi_level_eV": 15.61, "binding_energy_shift_eV": 1.41, "initial_state_part_eV": 1.19, "screening_part_eV": 0.22, "counted_from": "the Fermi level", "reference_counted_from": "the Fermi level"}, "ground_state": {"method": "r²SCAN+rVV10", "program": "our DFT code", "energy_above_hull_meV_per_atom": 0, "magnetic_order": "none"}, "notes_on_the_results": {"notes": ["The remaining notes are on the crystal's structure and ground state.", "The ground state's bands, in r²SCAN+rVV10, touch or overlap only slightly, and that functional can close a real gap.", "Spin–orbit coupling takes the ground state's density of states at the Fermi level from 0.03 to 0.00 per eV per atom."]}, "run_times": {"this_property": ["VASP, r²SCAN ground state with its core levels, 2 runs: 29 s (2 atoms, 5,733 k-points) and 1.8 min (12 atoms, 240 k-points) on 16 vCPUs.", "VASP, r²SCAN ΔSCF core-level binding energy from a ground state and a core-hole run, 2 runs: 8.0 min (36 atoms, 48 k-points) and 18 min (60 atoms, 16 k-points) on 16 vCPUs.", "Together these used 7.6 vCPU-hours.", "Its runs, timed or not, include those on its reference."]}}